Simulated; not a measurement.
{"formula": "CaSc2O4", "space_group": "Pnma", "property": "Seebeck coefficient against doping and temperature", "of": {"carriers": "holes"}, "method": {"name": "Boltzmann equation at a constant relaxation time, on r²SCAN's bands with spin–orbit coupling", "program": "The DFT code and BoltzTraP2 26.3.1", "known_error": "In our only tests with gaps over 1 eV in r²SCAN, on three oxides and TiCoSb, whose gaps reach 2.2 eV, it fell short of all 14 measured coefficients, typically by a third. Our checks add no k-points between the lines that a note describes, so a value can occasionally be off by several times what they show, above all where many bands cross near an edge, as in a supercell."}, "notes": ["Each mass is that of one parabolic band with as many holes and the same conductivity or Seebeck coefficient.", "The values without an axis are for grains of all orientations side by side.", "While one sign of carrier conducts, the coefficient depends on how the relaxation time changes with energy, and not on its length. The second set of values has scattering in proportion to the density of states, which in doped crystals missed measurements by more, nearly always falling short, and sometimes had the wrong sign.", "Doping only moves the Fermi level in the static crystal's bands, which is crude at 10²¹ per cm³. Phonon drag and polarons are left out, and whether the crystal can be so doped or so heated isn't calculated.", "The remaining notes are on the crystal's structure and ground state.", "The gap in r²SCAN is typically 20 to 30% too narrow, by our tests."], "caution": "Some of these results are doubtful; see the notes after them.", "structure": {"cell": {"a": 9.44, "b": 3.138, "c": 11.095}, "sites": [["Ca", "4c", 0.2443, 0.25, 0.1527], ["Sc", "4c", 0.0701, 0.25, 0.3876], ["Sc", "4c", 0.0802, 0.25, 0.893], ["O", "4c", 0.08, 0.25, 0.5756], ["O", "4c", 0.2923, 0.25, 0.8281], ["O", "4c", 0.3765, 0.25, 0.524], ["O", "4c", 0.4781, 0.25, 0.284]], "relaxed_in": "r²SCAN", "starting_structure": "a measured one from the Crystallography Open Database"}, "values": {"net_doping_per_cm3": [1e+18, 1e+19, 1e+20, 1e+21], "seebeck_coefficient_microvolt_per_K": {"300 K": [628, 431, 241, 94], "600 K": [734, 536, 340, 162], "900 K": [793, 594, 397, 208]}, "seebeck_coefficient_with_scattering_by_density_of_states_microvolt_per_K": {"300 K": [563, 366, 178, 37], "600 K": [659, 461, 266, 92], "900 K": [719, 521, 324, 139]}, "seebeck_coefficient_by_axis_microvolt_per_K": {"a": {"300 K": [614, 416, 226, 80], "600 K": [710, 512, 316, 135], "900 K": [758, 560, 362, 170]}, "b": {"300 K": [675, 477, 282, 121], "600 K": [786, 587, 390, 207], "900 K": [845, 647, 449, 257]}, "c": {"300 K": [629, 432, 243, 94], "600 K": [731, 533, 337, 156], "900 K": [786, 588, 390, 200]}}, "conductivity_over_relaxation_time_1e18_per_ohm_m_s": {"300 K": [0.013, 0.13, 1.2, 11], "600 K": [0.01, 0.1, 1.0, 9.1], "900 K": [0.0084, 0.084, 0.83, 7.6]}, "conductivity_over_relaxation_time_by_axis_1e18_per_ohm_m_s": {"a": {"300 K": [0.02, 0.19, 1.9, 14], "600 K": [0.014, 0.14, 1.3, 11], "900 K": [0.0097, 0.097, 0.95, 8.1]}, "b": {"300 K": [0.006, 0.06, 0.63, 7.6], "600 K": [0.0072, 0.072, 0.73, 7.6], "900 K": [0.0075, 0.075, 0.75, 7.6]}, "c": {"300 K": [0.012, 0.12, 1.2, 11], "600 K": [0.01, 0.1, 1.0, 8.9], "900 K": [0.008, 0.08, 0.79, 7.2]}}, "fermi_level_below_the_valence_band_top_eV": {"300 K": [-0.12, -0.06, 0.0, 0.11], "600 K": [-0.31, -0.19, -0.07, 0.08], "900 K": [-0.53, -0.35, -0.17, 0.03]}, "conductivity_mass_in_electron_masses": {"300 K": [2.2, 2.2, 2.3, 2.6], "600 K": [2.7, 2.7, 2.8, 3.1], "900 K": [3.4, 3.4, 3.4, 3.7]}, "seebeck_mass_in_electron_masses": {"300 K": [2.8, 2.9, 2.9, 3.4], "600 K": [3.2, 3.2, 3.3, 3.4], "900 K": [3.4, 3.4, 3.4, 3.4]}, "highest_power_factor_over_relaxation_time_1e10_W_per_m_K2_s": {"300 K": 9.9, "600 K": 24, "900 K": 33}, "doping_at_that_power_factor_per_cm3": {"300 K": 6e+20, "600 K": 1e+21, "900 K": 1e+21}, "seebeck_coefficient_at_that_power_factor_microvolt_per_K": {"300 K": 120, "600 K": 162, "900 K": 208}, "gap_of_these_bands_eV": 4.03}, "ground_state": {"method": "r²SCAN", "program": "dft", "energy_above_hull_meV_per_atom": 0, "magnetic_order": "none"}, "notes_on_the_results": {"notes": ["The bands have a gap of 4.03 eV, against a gap of 4.03 eV without spin–orbit coupling.", "Within 0.3 eV of their top, the valence bands have maxima at Γ (one valley), at the zone-boundary point k = (0.5, 0, 0) (one valley, 0.09 eV lower), at Γ (one valley, 0.10 eV lower), at Γ (one valley, 0.15 eV lower) and further off at other points. Here k is in the reciprocal axes of the conventional cell. Valleys with a barrier of under 15 meV between them count as one. Where two bands cross, the interpolation can make the crossing look like a valley.", "The sums count the calculated bands' states within 1.2 eV of the band edges, with BoltzTraP2's limit on the Fermi function's argument (fd._FD_XMAX) set to 60. For the second set, our script finds the mean squared velocity at each energy in bins of 0.005 meV, on up to eight randomly shifted k-meshes.", "BoltzTraP2 interpolated the bands from 202 k-points that symmetry leaves distinct, and misses further points near the edges by about 2 meV. The crystal's lattice planes lie up to 11.1 Å apart, so each k-point near a band edge was put on a line of 12 across the zone, at right angles to those planes. As a check, the sums were repeated with lines of half as many, and with a Fourier series that is smoother from one line to the next, each time with other random shifts. That changes the given tables of Seebeck coefficients and conductivities by 5% or less, with a coefficient's size taken as at least 86 μV/K and at most 500.", "The highest power factor is sought among the dopings of 10¹⁷ to 10²¹ per cm³ that give the coefficient the carriers' own sign, and leave the Fermi level within 0.5 eV of the gap. At 600 and 900 K it is still rising at one of those limits."]}, "run_times": {"this_property": ["r²SCAN+SOC single point with band energies, 4 runs (28 atoms, 32 k-points): from 26 s (bands at 13 k-points) to 2.4 min (bands at 118 k-points) on 16 vCPUs, summing to 4.8 min.", "BoltzTraP2, band interpolation and Boltzmann transport, 3 runs (28 atoms, 27 bands): from 40 s (202 irreducible k-points) to 42 s (119 irreducible k-points) on 4 vCPUs (AMD EPYC), summing to 2.0 min.", "BoltzTraP2, band interpolation and search for valleys (28 atoms, 27 bands, 90 irreducible k-points): 3 s on 4 vCPUs (AMD EPYC).", "Together these used 85 vCPU-minutes."]}}